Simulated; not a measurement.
{"formula": "TaNi3Pt4", "space_group": "I4/mmm", "property": "orbital make-up of the electronic states", "method": {"name": "r²SCAN, with Löwdin's projections of the states", "program": "our DFT code", "known_error": "In our tests on 61 crystals, our DFT code and VASP agreed within 0.05 eV on a centre and 1 point on a share nine times in ten, but another choice of orbitals often changes a share by 10 to 60% of itself, and typically moves a centre by 0.1 eV, or by 0.3 for an early metal's d and 0.7 for a metal's p."}, "notes": ["Our DFT code projects the states on free atoms' orbitals, made orthogonal by Löwdin's method, and our own script averages over energy, so counts and shares are approximate.", "A shell's centre is the mean energy of the middle 80% of its filled states, over all its element's atoms, and its marks are the means around their 10% and 90% points. Its count includes its share of the bonds, so a formally empty shell has one too.", "Energies are from the Fermi level, and states are counted down to −12 eV, or −17 for Ta 5d. A shell may have gaps between its marks, so its centre is a mean and needn't be a level. Weight in a distant band can pull a mark far out, and the centre too.", "Densities of states are of both spins, and are converged to about 5%, except beside narrow peaks and in dips. Those at the Fermi level are averaged over about 0.1 eV, so beside a steep edge they take in its tail.", "The rest of the states lies in shells that aren't named, such as most elements' outer s, or in no orbital, as between the atoms. Most metals' empty p shells aren't projected on, so their neighbours' counts and shares take in part of that weight.", "These states are calculated without spin–orbit coupling, which would split Pt 5d and Ta 5d.", "The remaining notes are on the crystal's structure and ground state.", "r²SCAN can give a metal moments that are too large, or that the real one lacks, and can choose the wrong order."], "caution": "The crystal's structure or ground state is in some doubt; see the notes after the results.", "structure": {"cell": {"a": 3.867, "c": 14.806}, "sites": [["Ta", "2a", 0, 0, 0], ["Ni", "2b", 0, 0, 0.5], ["Ni", "4e", 0, 0, 0.2535], ["Pt", "8g", 0, 0.5, 0.1267]], "relaxed_in": "r²SCAN", "starting_structure": "a calculated one from the Alexandria database"}, "values": {"filled_shells": {"Ta 5d": {"electrons_per_atom": 3.8, "centre_eV": -4.03, "lower_mark_eV": -6.6, "upper_mark_eV": -1.1}, "Ni 3d": {"electrons_per_atom": 8.8, "centre_eV": -1.81, "lower_mark_eV": -4.1, "upper_mark_eV": -0.5}, "Pt 5d": {"electrons_per_atom": 8.9, "centre_eV": -4.04, "lower_mark_eV": -6.2, "upper_mark_eV": -1.3}}, "states_at_the_fermi_level_per_eV_per_atom": 0.67, "mean_states_per_eV_per_atom_in_ranges_from_the_fermi_level": {"−1.5 to 0 eV": 1.37, "−0.3 to 0 eV": 0.98, "0 to 0.3 eV": 0.68, "0 to 1.5 eV": 0.56}, "shares_at_the_fermi_level_percent": {"Ni 3d": 57, "Pt 5d": 28, "Ta 5d": 6, "the rest": 9}, "states_at_the_fermi_level_per_eV_per_atom_of_its_element": {"Ta 5d": 0.31, "Ni 3d": 1.02, "Pt 5d": 0.38}}, "ground_state": {"method": "r²SCAN", "program": "our DFT code", "energy_above_hull_meV_per_atom": 29, "magnetic_order": "antiferromagnetic", "kind_of_order_is_decided_in_this_method": false}, "notes_on_the_results": {"notes": ["Within 1.5 eV of the Fermi level the density of states, per eV and atom and averaged over about 0.1 eV, is highest (1.70) at the lower end of that range. Within 1.5 eV of the Fermi level it is lowest (0.28) at +0.90 eV.", "The remaining notes are on the crystal's structure and ground state.", "The magnetic order is undecided, since the lowest states are too close to rank with confidence.", "In its magnetic order, a distortion strains the crystal by up to 0.3%, which is averaged out in the structure that is given."]}, "run_times": {"this_property": ["Our DFT code, r²SCAN single point with density of states (16 atoms, 7×7×7 k-mesh, 2,028-point k-mesh for the density of states, spin-polarised): 91 s on 16 vCPUs (AMD EPYC)."]}}